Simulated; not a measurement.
{"formula": "CaRuVO6", "space_group": "P-31c", "property": "Bader charges", "method": {"name": "r²SCAN, with Bader's analysis of the density", "program": "our DFT code", "known_error": "In our tests on over 100 crystals, our DFT code's and VASP's mean charges of an element differed by 0.01 e in the median, and by about 0.3 e at most, in perchlorates, where our DFT code's match a calculation with all the electrons."}, "notes": ["A Bader charge is not an oxidation state: in a salt it's usually smaller, and in an alloy it also counts how the atoms share the space.", "Our own script averages the atoms' charges, and gives any maximum of the density on a bond between two like atoms of a non-metal or metalloid to those atoms.", "The remaining notes are on the crystal's structure and ground state.", "A non-collinear magnetic order, of which none was calculated, may be lower.", "r²SCAN can choose the wrong magnetic order, or give one to a crystal that really has none."], "caution": "The crystal's structure or ground state is in some doubt; see the notes after the results.", "values": {"mean_charges_e": {"Ca": 1.68, "Ru": 2.16, "V": 2.37, "O": -1.03}, "mean_basin_volumes_Å3": {"Ca": 12.2, "Ru": 9.8, "V": 6.2, "O": 13.6}}, "structure": {"cell": {"a": 5.047, "c": 9.973}, "sites": [["Ca", "2b", 0, 0, 0], ["Ru", "2c", "1/3", "2/3", 0.25], ["V", "2d", "2/3", "1/3", 0.25], ["O", "12i", 0.0096, 0.3773, 0.6453]], "relaxed_in": "r²SCAN", "starting_structure": "a calculated one from the Alexandria database"}, "ground_state": {"method": "r²SCAN", "program": "our DFT code", "energy_above_hull_meV_per_atom": 67, "magnetic_order": "antiferromagnetic"}, "notes_on_the_results": {"notes": ["The remaining notes are on the crystal's structure and ground state.", "Without a U, the gap in r²SCAN of a compound with moments on an open d shell can be several times too narrow.", "The ground state leaves out spin–orbit coupling, which is strong on Ru, and can change or remove the moments, and with them the order and any gap."]}, "run_times": {"this_property": ["Our DFT code, r²SCAN single point with Bader charges (36 atoms, 128 k-points, spin-polarised): 61 s on 16 vCPUs (AMD EPYC)."]}}